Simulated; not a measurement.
{"formula": "TiIr", "space_group": "P4/mmm", "property": "thermal expansion", "method": {"name": "harmonic phonons by finite displacements in r²SCAN", "program": "Our DFT code for the forces and phonopy 4.13 for the interpolation, with our own scripts for the force constants and sums", "known_error": "In our tests of r²SCAN, 11 of 136 crystals with a measured structure had an imaginary mode, and in 7 crystals whose lowest mode was at 20i to 73i cm⁻¹, VASP's lay within 9 cm⁻¹ of it."}, "notes": ["The electrons are smeared by 0.15 eV, which weakens any anomaly that comes from the Fermi surface.", "In a metal an imaginary mode can depend on the functional: in our test on a compound without moments, one of about 70i cm⁻¹ in r²SCAN was a real 75 in PBEsol.", "The k-points can move a metal's low modes far: in our tests a denser mesh raised one by half in one metal, and made a large imaginary one real in another.", "The values leave out spin–orbit coupling.", "The remaining notes are on the crystal's structure and ground state.", "A real form can lie above another if it is made at high pressure or temperature. DFT can also misrank two forms, as r²SCAN puts rutile above anatase, and hcp Co above bcc."], "caution": "Some of these results are doubtful; see the notes after them.", "values": {"mean_linear_expansion_at_300_K_1e-6_per_K": null}, "structure": {"cell": {"a": 2.925, "c": 3.475}, "sites": [["Ti", "1a", 0, 0, 0], ["Ir", "1d", 0.5, 0.5, 0.5]], "relaxed_in": "r²SCAN", "starting_structure": "a measured one from the Crystallography Open Database"}, "ground_state": {"method": "r²SCAN", "program": "our DFT code", "energy_above_hull_meV_per_atom": 24, "magnetic_order": "none"}, "notes_on_the_results": {"notes": ["No expansion was calculated, since the quasi-harmonic approximation needs every phonon to be real.", "The imaginary modes weren't calculated again with more k-points, although too few can make one where the bands are steep.", "There are imaginary modes at 2 of the 10 wavevectors that were calculated. The lowest calculated mode is 90i cm⁻¹ at R. It has 85% of its kinetic energy on Ir and 15% on Ti, and moves the atoms mostly along c. Ir moves furthest. So the crystal, as calculated, would distort at 0 K, unless zero-point motion prevents it. Heat can make such a structure stable, which harmonic phonons can't show.", "The remaining notes are on the crystal's structure and ground state.", "The crystal lies 24 meV per atom above another structure of this formula, one from OQMD in space group Cmmm."]}, "run_times": {"this_property": ["Our DFT code, r²SCAN single point (2 atoms, 7,840 k-points): 13 s on 4 vCPUs (AMD EPYC).", "Our DFT code, r²SCAN single point, 16 runs: from 18 s (2 atoms, 7,840 k-points) to 64 s (8 atoms, 1,960 k-points) on 16 vCPUs (AMD EPYC), summing to 9.8 min.", "phonopy, phonon spectrum and thermal properties from given force constants (2 atoms): 1 s on 4 vCPUs (AMD EPYC).", "phonopy, phonon density of states from given force constants (2 atoms): 1 s on 4 vCPUs (AMD EPYC).", "Together these used 2.6 vCPU-hours."]}}